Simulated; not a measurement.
{"formula": "Zr4Ni3As8", "space_group": "P-4m2", "property": "orbital make-up of the electronic states", "method": {"name": "r²SCAN, with Löwdin's projections of the states", "program": "our DFT code", "known_error": "In our tests on 61 crystals, our DFT code and VASP agreed within 0.05 eV on a centre and 1 point on a share nine times in ten, but another choice of orbitals often changes a share by 10 to 60% of itself, and typically moves a centre by 0.1 eV, or by 0.3 for an early metal's d and 0.7 for a metal's p."}, "notes": ["Our DFT code projects the states on free atoms' orbitals, made orthogonal by Löwdin's method, and our own script averages over energy, so counts and shares are approximate.", "A shell's centre is the mean energy of the middle 80% of its filled states, over all its element's atoms, and its marks are the means around their 10% and 90% points. Its count includes its share of the bonds, so a formally empty shell has one too.", "Energies are from the Fermi level, and states are counted down to −12 eV, or −17 for Zr 4d, As 4s and As 4p. A shell may have gaps between its marks, so its centre is a mean and needn't be a level. Weight in a distant band can pull a mark far out, and the centre too.", "Densities of states are of both spins, and are converged to about 5%, except beside narrow peaks and in dips. Those at the Fermi level are averaged over about 0.1 eV, so beside a steep edge they take in its tail.", "The rest of the states lies in shells that aren't named, such as most elements' outer s, or in no orbital, as between the atoms. Most metals' empty p shells aren't projected on, so their neighbours' counts and shares take in part of that weight."], "values": {"filled_shells": {"Zr 4d": {"electrons_per_atom": 3.1, "centre_eV": -3.06, "lower_mark_eV": -8.6, "upper_mark_eV": -0.6}, "Ni 3d": {"electrons_per_atom": 8.9, "centre_eV": -2.17, "lower_mark_eV": -4.2, "upper_mark_eV": -0.7}, "As 4s": {"electrons_per_atom": 1.6, "centre_eV": -11.73, "lower_mark_eV": -13.7, "upper_mark_eV": -6.5}, "As 4p": {"electrons_per_atom": 3.6, "centre_eV": -4.16, "lower_mark_eV": -7.2, "upper_mark_eV": -1.4}}, "states_at_the_fermi_level_per_eV_per_atom": 0.28, "mean_states_per_eV_per_atom_in_ranges_from_the_fermi_level": {"−1.5 to 0 eV": 0.62, "−0.3 to 0 eV": 0.46, "0 to 0.3 eV": 0.29, "0 to 1.5 eV": 0.37}, "shares_at_the_fermi_level_percent": {"As 4p": 35, "Zr 4d": 31, "Ni 3d": 24, "As 4s": 5, "the rest": 5}, "states_at_the_fermi_level_per_eV_per_atom_of_its_element": {"Zr 4d": 0.33, "Ni 3d": 0.34, "As 4s": 0.027, "As 4p": 0.18}}, "structure": {"cell": {"a": 3.814, "c": 17.586}, "sites": [["Zr", "2g", 0, 0.5, 0.1335], ["Zr", "2g", 0, 0.5, 0.6233], ["Ni", "1a", 0, 0, 0], ["Ni", "1b", 0.5, 0.5, 0], ["Ni", "1c", 0.5, 0.5, 0.5], ["As", "2e", 0, 0, 0.2551], ["As", "2f", 0.5, 0.5, 0.2551], ["As", "2g", 0, 0.5, 0.4297], ["As", "2g", 0, 0.5, 0.92]], "relaxed_in": "r²SCAN", "starting_structure": "a calculated one from the Materials Project"}, "ground_state": {"method": "r²SCAN", "program": "our DFT code", "energy_above_hull_meV_per_atom": 15, "magnetic_order": "none"}, "notes_on_the_results": {"notes": ["Within 1.5 eV of the Fermi level the density of states, per eV and atom and averaged over about 0.1 eV, is highest (0.99) at the lower end of that range. Within 1.5 eV of the Fermi level it is lowest (0.24) at +0.40 eV."]}, "run_times": {"this_property": ["Our DFT code, r²SCAN single point with density of states (15 atoms, 243 k-points, 1,156-point k-mesh for the density of states): 36 s on 16 vCPUs (AMD EPYC)."]}}